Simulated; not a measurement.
{"formula": "Ca2Cu3Al2", "space_group": "C2/m", "property": "orbital make-up of the electronic states", "method": {"name": "r²SCAN, with Löwdin's projections of the states", "program": "our DFT code", "known_error": "In our tests on 61 crystals, our DFT code and VASP agreed within 0.05 eV on a centre and 1 point on a share nine times in ten, but another choice of orbitals often changes a share by 10 to 60% of itself, and typically moves a centre by 0.1 eV, or by 0.3 for an early metal's d and 0.7 for a metal's p."}, "notes": ["Our DFT code projects the states on free atoms' orbitals, made orthogonal by Löwdin's method, and our own script averages over energy, so counts and shares are approximate.", "A shell's centre is the mean energy of the middle 80% of its filled states, over all its element's atoms, and its marks are the means around their 10% and 90% points. Its count includes its share of the bonds, so a formally empty shell has one too.", "Energies are from the Fermi level, and states are counted down to −12 eV, or −17 for Al 3p. A shell may have gaps between its marks, so its centre is a mean and needn't be a level. Weight in a distant band can pull a mark far out, and the centre too.", "Densities of states are of both spins, and are converged to about 5%, except beside narrow peaks and in dips. Those at the Fermi level are averaged over about 0.1 eV, so beside a steep edge they take in its tail.", "The rest of the states lies in shells that aren't named, such as most elements' outer s, or in no orbital, as between the atoms. Most metals' empty p shells aren't projected on, so their neighbours' counts and shares take in part of that weight.", "The empty d shell of Ca is projected on for the shares, and not for the counts.", "The d shell of Ca is wide enough to take in part of the neighbours' states, so its weight at the Fermi level can be too high."], "structure": {"cell": {"a": 11.066, "b": 4.107, "c": 6.89, "beta": 118.8}, "sites": [["Ca", "4i", 0.3582, 0, 0.249], ["Cu", "2a", 0, 0, 0], ["Cu", "4i", 0.161, 0, 0.4242], ["Al", "4i", 0.3753, 0, 0.7929]], "relaxed_in": "r²SCAN", "starting_structure": "a calculated one from the Alexandria database"}, "values": {"filled_shells": {"Cu 3d": {"electrons_per_atom": 9.8, "centre_eV": -3.29, "lower_mark_eV": -4.1, "upper_mark_eV": -2.5}, "Al 3p": {"electrons_per_atom": 3.1, "centre_eV": -2.51, "lower_mark_eV": -5.6, "upper_mark_eV": -0.4}}, "states_at_the_fermi_level_per_eV_per_atom": 0.44, "mean_states_per_eV_per_atom_in_ranges_from_the_fermi_level": {"−1.5 to 0 eV": 0.44, "−0.3 to 0 eV": 0.48, "0 to 0.3 eV": 0.46, "0 to 1.5 eV": 0.46}, "shares_at_the_fermi_level_percent": {"Al 3p": 40, "Ca 3d": 30, "Cu 3d": 9, "the rest": 21}, "states_at_the_fermi_level_per_eV_per_atom_of_its_element": {"Ca 3d": 0.46, "Cu 3d": 0.094, "Al 3p": 0.61}}, "ground_state": {"method": "r²SCAN", "program": "our DFT code", "energy_above_hull_meV_per_atom": 74, "magnetic_order": "none"}, "notes_on_the_results": {"notes": ["Within 1.5 eV of the Fermi level the density of states, per eV and atom and averaged over about 0.1 eV, is highest (0.50) at −0.25 eV. Within 1.5 eV of the Fermi level it is lowest (0.40) at −0.80 eV."]}, "run_times": {"this_property": ["Our DFT code, r²SCAN single point with density of states, 2 runs (7 atoms, 10×10×10 k-mesh, 19×19×19 k-mesh for the density of states): 89 s to 2.3 min each on 16 vCPUs (Intel Xeon).", "Of these, the runs added for the analysis of the shells (methods run: r²SCAN) used 37 vCPU-minutes.", "Of these, the runs added for the analysis of the Fermi level (methods run: r²SCAN) used 24 vCPU-minutes.", "A calculation may also rest on runs that weren't added for it."]}}